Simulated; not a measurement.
{"formula": "RbBiCdTe3", "space_group": "P2_1/m", "property": "relaxed structure and formation energy", "method": {"name": "r²SCAN+rVV10", "program": "dft"}, "notes": ["A learned potential took the relaxation's first steps, and DFT finished it. No distortion of lower symmetry was looked for, except any that an order of spins or orbitals brings, so the crystal may be unstable against one.", "The values with spin–orbit coupling rest on a further run, with no atom moved. All the others leave it out. In our tests on four compounds of Pb, formation energies lay 0.12 eV per atom below measured enthalpies on average without the coupling, and 0.03 below with it.", "The hull is built from a list of measured and predicted phases of these elements, in the same method. Most of those were relaxed by a learned potential and then loosely by DFT, which in a few left the potential's cell as it was.", "Without spin–orbit coupling, which lowers free atoms of Tl, Pb, Bi and Po, the cohesive energy is too high.", "A label such as Te1 counts that element's sites, in the structure's order.", "The formation energy is relative to bcc Rb, rhombohedral Bi, hcp Cd and trigonal Te.", "Without spin–orbit coupling, the gap in r²SCAN+rVV10 of a compound of Pb, Bi or Po can be far wider than the real one, as it is in PbTe and Bi₂Te₃.", "With spin–orbit coupling a gap in r²SCAN+rVV10 is usually too narrow, so it needn't be nearer the real one than the gap without."], "structure": {"cell": {"a": 9.725, "b": 4.558, "c": 10.639, "beta": 106.72}, "sites": [["Rb", "2e", 0.2068, 0.25, 0.2517], ["Bi", "2e", 0.6712, 0.25, 0.1252], ["Cd", "2e", 0.0843, 0.25, 0.6127], ["Te", "2e", 0.1081, 0.25, 0.8826], ["Te", "2e", 0.5404, 0.25, 0.8371], ["Te", "2e", 0.7786, 0.25, 0.4631]], "relaxed_in": "r²SCAN+rVV10", "before_relaxation": {"source": "a calculated one from the Alexandria database", "space_group": "P2_1/m", "cell": {"a": 10.04, "b": 4.607, "c": 10.9, "beta": 107.42}, "sites": [["Rb", "2e", 0.2047, 0.25, 0.2463], ["Bi", "2e", 0.6684, 0.25, 0.1278], ["Cd", "2e", 0.0842, 0.25, 0.6114], ["Te", "2e", 0.1156, 0.25, 0.8793], ["Te", "2e", 0.5404, 0.25, 0.8421], ["Te", "2e", 0.7824, 0.25, 0.4635]]}}, "values": {"formation_energy_eV_per_atom": -0.654, "energy_above_hull_meV_per_atom": 5, "cohesive_energy_eV_per_atom": 2.69, "band_gap_eV": 1.65, "gap_is_direct": false, "least_direct_gap_eV": 1.83, "density_g_per_cm3": 5.81, "volume_Å3_per_atom": 37.64, "magnetic_order": "none", "formation_energy_with_spin_orbit_eV_per_atom": -0.611, "band_gap_with_spin_orbit_eV": 0.95, "least_direct_gap_with_spin_orbit_eV": 1.04, "dimensions_of_bonding": 3, "is_polar": false, "nearest_neighbours_Å": {"Cd–Te": 2.81, "Bi–Te": 2.96, "Rb–Te": 3.67}, "neighbours": {"Rb": "7 Te at 3.67 to 3.77 Å", "Bi": "6 Te at 2.96 to 3.44 Å [BiTe₆ octahedron, uneven bonds, angles 83 to 94°]", "Cd": "4 Te (1 at 2.81, 2 at 2.87 and 1 at 2.94 Å) and 2 Cd at 3.37 Å [CdTe₄ tetrahedron, angles 105 to 112°]", "Te1": "1 Cd at 2.81 Å, 2 Bi at 3.15 Å and 3 Rb (2 at 3.75 and 1 at 3.77 Å)", "Te2": "3 Bi (1 at 2.96 and 2 at 3.17 Å) and 2 Rb at 3.67 Å", "Te3": "3 Cd (2 at 2.87 and 1 at 2.94 Å), 1 Bi at 3.44 Å and 2 Rb at 3.76 Å"}, "shortest_distances_of_other_pairs_Å": {"Bi–Cd": 3.85}, "lowest_mixture_of_other_formulas": [{"formula": "RbBiTe2", "space_group": "R-3m", "share_of_atoms": 0.667, "formation_energy_eV_per_atom": -0.727, "structure_is_by_analogy": true}, {"formula": "CdTe", "space_group": "F-43m", "share_of_atoms": 0.333, "formation_energy_eV_per_atom": -0.517, "structure_is_from": "the Materials Project"}], "energy_above_that_mixture_meV_per_atom": 3}, "notes_on_the_results": {"notes": ["Through its 6 Te, Bi shares edges with 4 Bi and 2 Cd, and a corner with 1 Cd. Through its 4 Te, Cd shares edges with 2 Bi and 2 Cd, and corners with 1 Bi and 2 Cd (Cd–Te–Cd 105°). That count leaves out Rb.", "The crystal lies 5 meV per atom above another structure of this formula, one from OQMD in space group Cmcm. That structure has a formation energy of −0.660 eV per atom and 35.8 Å³ per atom, and is listed with 12 atoms in its primitive cell. On its own mesh of k-points, that structure's gap is 1.2 eV in r²SCAN+rVV10.", "No moments survive from a start with parallel spins.", "The band gap is indirect, from a point near k = (0, 0.17, 0.5) to the zone-boundary point k = (0.5, 0, 0). The least direct gap lies at the zone-boundary point k = (0.5, 0, 0). Here k is in the reciprocal axes of the conventional cell."], "on_the_method": {"known_error": "On compounds with a large volume per atom in our tests, it missed measured formation enthalpies by 0.06 eV per atom and volumes by 1.7% on average. Its competing phases and elements may have used any of our builds. Put on one zero, their energies agreed within 0.13 meV per atom in nine of ten, but about one magnetic run in fifty ended in another state."}}, "run_times": {"relaxation_and_ground_state": ["The learned potential PET-MAD, first guess at the structure, which DFT may not use (12 atoms): 10 s on 4 vCPUs (AMD EPYC).", "r²SCAN+rVV10 single point, 2 runs (12 atoms): 11 s (16 k-points) and 32 s (24 k-points, spin-polarised) on 4 vCPUs (Intel Xeon).", "r²SCAN+rVV10 relaxation, 2 runs (12 atoms): 14 s (80 k-points, 2 steps) and 21 s (24 k-points, 8 steps) on 16 vCPUs (Intel Xeon).", "r²SCAN+rVV10 single point with band energies, 2 runs (12 atoms, 30 k-points): 13 s (bands at 30 k-points) and 23 s (bands at 58 k-points) on 16 vCPUs (Intel Xeon).", "r²SCAN+rVV10+SOC single point with band energies, 2 runs (12 atoms, 16 k-points): 27 s (bands at 14 k-points) and 33 s (with a search for the band edges over many further k-points) on 16 vCPUs (Intel Xeon).", "Together these used 38 vCPU-minutes."]}}